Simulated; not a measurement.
{"property": "formation energy and charge levels of a defect in a 2D semiconductor or insulator", "host": "monolayer WSe₂ (2H)", "formula": "WSe2", "defect": "C on a site of Se", "symbol": "C_Se", "series": ["Atoms on a site of Se, in monolayer WSe₂, with what is put in changing", "Monolayers with C on the site of an anion, with the host changing", "C_Se in monolayer WSe₂, with the biaxial strain changing"], "method": "Plane-wave PAW DFT in our DFT code, on a free-standing monolayer that repeats only in its plane, with no symmetry and no vibrations. r²SCAN+rVV10 made 63 rough relaxations in a cell of 48 sites at one k-point, from different sites, remade bonds, random moves and net spins, and from the lowest neutral shapes among 120 relaxations in the learned potential PET-MAD and in another. r²SCAN+rVV10 relaxed the lowest few at each charge in the main cell of 108 sites at Γ, and HSE06, which has no dispersion here, relaxed the lowest few of those, and each charge's shape at the next. r²SCAN+rVV10 also tried HSE06's lowest. rev-vdW-DF2 relaxed only r²SCAN+rVV10's lowest, or failing that HSE06's. Each of these three functionals has its own lattice, which is held. Forces were brought under 0.025 eV/Å. The charges from −2 to +2 were tried. The screened hybrid is a single point on HSE06's structure. It is r²SCAN with a share of exact exchange that follows the sheet's calculated screening, from 6% at short range to 100% at long range. Spin–orbit coupling is only in the values that name it, which are single points with any moment along the normal. Each listed charge's lowest state in the main cell was tested by our DFT code's search for lower electronic states. A charged cell is corrected to a lone defect by our own form of the dielectric-slab correction (after Komsa and others, Phys. Rev. X 4, 031044), with r²SCAN+rVV10's static polarisabilities and the far atoms' potentials. The large cell has 243 sites.", "lab_check_and_known_error": "This kind missed its lab check for levels, sites and ionisation energies, and passed it for the type of doping. The levels were measured by tunnelling in Mo and W dichalcogenides on substrates, while these sheets are free, and are themselves uncertain by 0.1 to 0.35 eV. With spin–orbit shifts added, HSE06's one-electron levels missed 21 measured depths by 0.30 eV on average (14% of the gap, against a mark of 10%), mostly by being shallower, and ordered 87% of clearly different pairs rightly. Its charge transition levels missed 12 by 0.29 eV (15%), the screened hybrid's by 0.27 (14%), and both ordered only 55% rightly. HSE06 had the measured type of doping in 24 of 26 cases, and the site, shape or spin in 10 of 14, some of them measured on thicker crystals, and two hosts' ionisation energies missed by 3% on average. Before doubtful measurements were set aside those were 25 of 29, 10 of 15 and, for three hosts, 6%. No formation energy was checked against a measurement. In r²SCAN+rVV10, and mostly in Mo and W dichalcogenides, a cell about twice as large moved formation energies and levels by 0.02 eV on average (under 1% of the mean energy or gap), though a shallow carrier's can move by 0.2. In that functional VASP repeated 49 formation energies to 0.02 eV on average (0.7% of their mean size), and 99 levels to under 0.01 eV (0.3% of the gap). In 59 cases from across this kind, a search with three times the starts found an HSE06 state that was over 0.1 eV lower (4% of a typical gap) at 10 of 195 charges, by up to 0.85 eV, though at none in a Mo or W dichalcogenide.", "definitions": "A defect counts as named while its guests stay near their sites and no other atom leaves its own by most of a bond. Other defects of the same atoms, such as swaps, weren't searched in full. Charge transition levels are thermodynamic, between the lowest shapes and spins found at each charge, and include the weakly screened energy of charging a sheet in vacuum. Of the band gaps, only the screened hybrid's and G₀W₀'s have that energy too, so a level just beyond another method's edge (a negative depth) can be inside a free sheet's gap. The screened hybrid's depths can be a few tenths of an eV too large, as its gap is mostly wider than G₀W₀'s and lacks spin–orbit coupling. A substrate or a dielectric would narrow the gap, and make donors and acceptors shallower. A carrier spreads over the cell if its mean weight on the outer half of the atoms is over 60% of that on all. A charge that is only such a carrier isn't counted, and a method that doesn't hold a charge has no value for its levels. A defect that is positive at mid-gap acts as a donor, and one that is negative as an acceptor, while a neutral one may still be a deep trap. There two charges are given where a level lies within 0.1 eV, and a neutral defect's spread carrier counts as given up. The screening length is 2π times the in-plane polarisability. One-electron levels are Kohn–Sham eigenvalues above that method's valence band, aligned by the far atoms with no charge correction. They're among the ten bands on either side of the last filled one, less those that spread over the cell. Without spin or spin–orbit coupling each holds two electrons. HSE06's solid reservoirs have r²SCAN+rVV10's cells, which are scaled to its own minimum unless they hold layers, chains or molecules. In a limit that is rich in one of the host's elements, the monolayer sets the other's, and no further compound is considered. A method in which the monolayer is unstable against its elements has no such limits. Heights count from the bent sheet, and nearest atoms are in Å from the defect's middle, with z along the normal. Moments are Hirshfeld's. A small v is a vacancy.", "notes": ["At the charge +2, r²SCAN+rVV10 didn't hold a further hole at the defect.", "At the charge +1, HSE06 didn't hold a further hole at the defect."], "host_values": {"lattice_constants_Å": {"HSE06": [3.287], "r²SCAN+rVV10": [3.299], "rev-vdW-DF2": [3.304]}, "bonds_in_HSE06_Å": {"W–Se": [2.52]}, "band_gap_eV": {"HSE06": 2.08, "screened hybrid": 2.58, "r²SCAN+rVV10": 1.7, "rev-vdW-DF2": 1.6, "r²SCAN+rVV10 with spin–orbit coupling": 1.41, "G₀W₀ from r²SCAN, on HSE06's structure": 2.35}, "valence_band_from_the_vacuum_eV": {"HSE06": -5.47, "screened hybrid": -5.77, "r²SCAN+rVV10": -5.34, "rev-vdW-DF2": -5.31, "r²SCAN+rVV10 with spin–orbit coupling": -5.09}, "static_screening_length_in_r²SCAN+rVV10_Å": 44.1, "formation_energy_eV_per_formula_unit": {"HSE06": -1.94, "r²SCAN+rVV10": -1.62, "rev-vdW-DF2": -1.48}}, "formation_energy_when_neutral_eV": {"from graphite and solid Se (P3_121)": {"HSE06": 3.31, "r²SCAN+rVV10": 3.11, "rev-vdW-DF2": 2.91, "r²SCAN+rVV10 in the large cell": 3.1}, "on the two limits": "They are lower bounds, since a guest's own compounds with the host's elements may form first, which can raise them by several eV.", "W-rich, with C from graphite": {"HSE06": 2.34, "r²SCAN+rVV10": 2.29, "rev-vdW-DF2": 2.17}, "Se-rich, with C from graphite": {"HSE06": 3.31, "r²SCAN+rVV10": 3.11, "rev-vdW-DF2": 2.91}}, "charge_with_the_Fermi_level_at_mid_gap": {"HSE06": "0", "screened hybrid": "0", "r²SCAN+rVV10": "0", "rev-vdW-DF2": "0"}, "charges_stable_within_the_gap": {"HSE06": [0, -1], "screened hybrid": [0, -1]}, "charge_transition_levels": [{"transition": "(0/-1)", "from_the_vacuum_eV": {"HSE06": -4.2, "screened hybrid": -4.26, "r²SCAN+rVV10": -4.25, "rev-vdW-DF2": -4.23, "r²SCAN+rVV10 with spin–orbit coupling": -4.23, "r²SCAN+rVV10 in the large cell": -4.25}, "above_the_valence_band_eV": {"HSE06": 1.27, "screened hybrid": 1.5, "r²SCAN+rVV10": 1.1, "rev-vdW-DF2": 1.08, "r²SCAN+rVV10 with spin–orbit coupling": 0.86, "r²SCAN+rVV10 in the large cell": 1.09}, "below_the_conduction_band_eV": {"HSE06": 0.8, "screened hybrid": 1.07, "r²SCAN+rVV10": 0.6, "rev-vdW-DF2": 0.52, "r²SCAN+rVV10 with spin–orbit coupling": 0.56, "r²SCAN+rVV10 in the large cell": 0.61}}, {"transition": "(-1/-2)", "from_the_vacuum_eV": {"HSE06": -3.08, "screened hybrid": -3.11, "r²SCAN+rVV10": -3.16, "rev-vdW-DF2": -3.27, "r²SCAN+rVV10 with spin–orbit coupling": -3.16, "r²SCAN+rVV10 in the large cell": -3.19}, "above_the_valence_band_eV": {"HSE06": 2.4, "screened hybrid": 2.65, "r²SCAN+rVV10": 2.18, "rev-vdW-DF2": 2.04, "r²SCAN+rVV10 with spin–orbit coupling": 1.93, "r²SCAN+rVV10 in the large cell": 2.16}, "below_the_conduction_band_eV": {"HSE06": -0.32, "screened hybrid": -0.08, "r²SCAN+rVV10": -0.48, "rev-vdW-DF2": -0.45, "r²SCAN+rVV10 with spin–orbit coupling": -0.52, "r²SCAN+rVV10 in the large cell": -0.46}}], "agreement_of_the_methods": "HSE06, r²SCAN+rVV10 and rev-vdW-DF2 agree on the sign of the formation energy from the elements, and span 0.40 eV, or 12% of the largest. HSE06, screened hybrid, r²SCAN+rVV10 and rev-vdW-DF2 agree on its charge at mid-gap. From the vacuum, the 4 functionals' (0/-1) levels span 0.06 eV, or 3% of HSE06's gap. From the vacuum, the 4 functionals' (-1/-2) levels span 0.19 eV, or 9% of HSE06's gap.", "states": [{"charge": 0, "method": "HSE06", "net_spin_μB": 0, "structure": "One C lies 0.89 Å inwards from a site of Se, with 3 W at 2.02 Å.", "Bader_charges_e": ["C -1.08"], "one_electron_levels_in_the_gap_eV": {"HSE06": ["1.27: empty, 39% on Se, 35% on W, 26% on C"], "r²SCAN+rVV10 with spin–orbit coupling": ["0.66 (×2): empty"]}, "nearest_atoms": ["C 0.00 0.00 0.69", "W 0.00 -1.85 -0.12", "W -1.60 0.92 -0.12", "W 1.60 0.92 -0.12", "Se 0.00 0.00 -1.90", "Se -1.60 2.79 1.59", "Se 1.62 -2.79 1.59", "Se 3.22 -0.01 1.59", "Se -3.22 -0.01 1.59", "Se 1.61 2.79 1.59", "Se -1.62 -2.79 1.59", "W 3.29 -1.90 -0.06", "W -3.29 -1.90 -0.06", "W 0.00 3.80 -0.06"]}, {"charge": -1, "method": "HSE06", "net_spin_μB": 1, "structure": "One C lies 0.74 Å inwards from a site of Se, with 3 W at 2.03 Å.", "largest_moments_μB": ["C 0.40", "Se 0.08", "W 0.05", "W 0.05", "W 0.05", "W 0.05", "W 0.05"], "Bader_charges_e": ["C -1.13"], "one_electron_levels_in_the_gap_eV": {"HSE06": ["0.66: up, filled, 42% on W, 35% on Se, 23% on C", "1.67: down, empty, 39% on Se, 39% on W, 22% on C"], "r²SCAN+rVV10 with spin–orbit coupling": ["0.44: filled", "1.06: empty"]}, "charge_correction_eV": 0.76, "nearest_atoms": ["C 0.00 0.00 0.84", "W 1.55 0.90 -0.12", "W 0.00 -1.80 -0.12", "W -1.56 0.90 -0.12", "Se 0.00 0.00 -1.93", "Se -1.61 2.77 1.59", "Se 1.60 -2.78 1.59", "Se 3.21 0.00 1.59", "Se -3.21 0.00 1.59", "Se 1.61 2.77 1.59", "Se -1.60 -2.78 1.59", "W 3.29 -1.90 -0.06", "W 0.00 3.79 -0.06", "W -3.29 -1.90 -0.06"]}, {"charge": -2, "method": "HSE06", "net_spin_μB": 0, "structure": "One C lies 0.69 Å inwards from a site of Se, with 3 W at 2.01 Å.", "Bader_charges_e": ["C -1.22"], "one_electron_levels_in_the_gap_eV": {"HSE06": ["1.09: filled, 42% on W, 37% on Se, 21% on C"], "r²SCAN+rVV10 with spin–orbit coupling": ["0.78 (×2): filled"]}, "charge_correction_eV": 3.04, "nearest_atoms": ["C 0.00 0.00 0.90", "W 1.51 0.87 -0.10", "W 0.00 -1.74 -0.10", "W -1.51 0.87 -0.10", "Se 0.00 0.00 -1.98", "Se -1.62 2.77 1.60", "Se -3.20 0.02 1.60", "Se 1.59 -2.79 1.60", "Se 3.21 0.02 1.60", "Se 1.62 2.77 1.60", "Se -1.58 -2.79 1.60", "W -3.27 -1.89 -0.05", "W 0.00 3.78 -0.05", "W 3.28 -1.89 -0.05"]}], "run_times": ["r²SCAN+rVV10 single point in our DFT code (48 atoms): 18 s on 4 vCPUs (AMD EPYC).", "r²SCAN+rVV10 rough relaxations of the search, up to eight in turn, in our DFT code, 14 runs (48 atoms): 31 to 1,615 s each on 4 vCPUs (AMD EPYC, Intel Xeon).", "relaxations with a learned potential, and not DFT (48 atoms): 7 s on one shared H100.", "relaxations with the learned potential PET-MAD, and not DFT (48 atoms): 150 s on 16 vCPUs (AMD EPYC).", "r²SCAN+rVV10 single point in our DFT code, 5 runs (108 atoms): 36 to 87 s each on 16 vCPUs (AMD EPYC).", "r²SCAN+rVV10 relaxation in our DFT code, 6 runs (108 atoms): 53 to 208 s each on 16 vCPUs (AMD EPYC, Intel Xeon).", "HSE06 single point in our DFT code (108 atoms): 14 s on one H200.", "HSE06 relaxation in our DFT code, 4 runs (108 atoms): 15 to 21 s each on one H200.", "HSE06 relaxation in our DFT code, 2 runs (108 atoms): 19 to 20 s each on one H100.", "HSE06 search for a lower electronic state in our DFT code, 3 runs (108 atoms): 36 to 56 s each on one H200.", "r²SCAN+rVV10 search for a lower electronic state in our DFT code, 3 runs (108 atoms): 166 to 288 s each on 16 vCPUs (AMD EPYC).", "screened hybrid single point in our DFT code (108 atoms): 24 s on one H100.", "screened hybrid single point with a search for a lower electronic state in our DFT code, 3 runs (108 atoms): 47 to 100 s each on one H200.", "rev-vdW-DF2 single point in our DFT code (108 atoms): 27 s on 16 vCPUs (AMD EPYC).", "rev-vdW-DF2 relaxation with a search for a lower electronic state in our DFT code, 3 runs (108 atoms): 48 to 155 s each on 16 vCPUs (AMD EPYC).", "r²SCAN+rVV10 spin–orbit single point in our DFT code (108 atoms): 14 s on one H100.", "r²SCAN+rVV10 spin–orbit single point with a search for a lower electronic state in our DFT code, 3 runs (108 atoms): 24 to 35 s each on one H200.", "r²SCAN+rVV10 single point in our DFT code (243 atoms): 13 s on one H200.", "r²SCAN+rVV10 relaxation in our DFT code, 3 runs (243 atoms): 23 to 33 s each on one H200."]}